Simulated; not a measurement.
{"formula": "Cs3Cr2Br9", "space_group": "P6_3/mmc", "property": "surface energy and band edges", "of": {"face": "(1 0 -1 1)", "termination": "Br, with Cs at 0.17 Å beneath it as cut"}, "method": {"name": "r²SCAN+U+rVV10 (U = 1 eV on Cr) on a slab, with HSE06 for the band edges that are marked so", "program": "dft"}, "notes": ["The cut breaks 14.9 Cs–Br (3.71 to 3.99 Å) and 1.4 Cr–Br (2.45 Å) bonds per nm², for the two new faces together.", "With a U, the d or f electrons at a face may have several states, and no other was sought.", "The slab is bare and stoichiometric. A learned potential (PET-OMat) chose its cut and starting positions, from which r²SCAN+U+rVV10 relaxed it, with its middle held.", "The remaining notes are on the crystal's structure and ground state.", "In our tests on five chlorides and bromides, the gap in r²SCAN with a U was up to 1.5 eV too narrow.", "r²SCAN+U+rVV10 can choose the wrong magnetic order, or give one to a crystal that really has none."], "caution": "Some of these results are doubtful; see the notes after them.", "values": {"surface_energy_J_per_m2": null, "ionisation_energy_eV": null, "electron_affinity_eV": null}, "structure": {"cell": {"a": 7.481, "c": 18.653}, "sites": [["Cs", "2b", 0, 0, 0.25], ["Cs", "4f", "1/3", "2/3", 0.076], ["Cr", "4f", "1/3", "2/3", 0.6605], ["Br", "6h", 0.5124, 0.0248, 0.25], ["Br", "12k", 0.174, 0.348, 0.5895]], "relaxed_in": "r²SCAN+U+rVV10 (U = 1 eV on Cr)", "starting_structure": "a measured one from the Crystallography Open Database", "slab": {"atoms": 168, "thickness_A": 18.4, "surface_cell": {"a": 14.96, "b": 20.1, "gamma": 79.3}}}, "ground_state": {"method": "r²SCAN+U+rVV10", "program": "dft", "energy_above_hull_meV_per_atom": 0, "magnetic_order": "antiferromagnetic"}, "notes_on_the_results": {"notes": ["The slab, or the cell that it's set against, may not have kept the crystal's state of spins and orbitals, since the slab has under a quarter of that cell's gap. So its figures are unreliable, and none is given as a value."], "on_the_method": {"known_error": "None applies, since it gives no value."}}, "run_times": {"this_property": ["The learned potential PET-OMat, first guess at the structure, which DFT may not use (56 atoms): 9 s on 4 vCPUs (Intel Xeon).", "The learned potential PET-OMat, screening and relaxations of candidate slabs, 5 runs: from 12 s (at most 96 atoms) to 11 min (at most 200 atoms, 7 faces) on 16 vCPUs (AMD EPYC), summing to 19 min.", "r²SCAN+U+rVV10 relaxation in a fixed cell, 6 runs (spin-polarised, cell with vacuum): from 51 s (56 atoms, 3 k-points, 4 steps) to 5.7 min (112 atoms, 2 k-points, 6 steps) on 16 vCPUs (AMD EPYC), summing to 16 min.", "r²SCAN+U+rVV10 relaxation in a fixed cell, 2 runs (168 atoms, spin-polarised, cell with vacuum): 3.4 min (2 k-points, 5 steps) and 6.2 min (4 k-points, 4 steps) on 32 vCPUs (AMD EPYC).", "r²SCAN+U+rVV10 single point, 15 runs (spin-polarised): from 22 s (56 atoms, 8 k-points) to 4.4 min (112 atoms, 6 k-points, cell with vacuum) on 16 vCPUs, summing to 25 min.", "r²SCAN+U+rVV10 single point (168 atoms, 4 k-points, spin-polarised, cell with vacuum): 3.6 min on 32 vCPUs (AMD EPYC).", "r²SCAN+U+rVV10 single point with band energies, 4 runs (spin-polarised): from 27 s (56 atoms, 6 k-points, bands at 1 k-point) to 12 min (168 atoms, 2 k-points, bands at 10 k-points, cell with vacuum) on 16 vCPUs (AMD EPYC), summing to 22 min.", "r²SCAN+U+rVV10 single point with band energies (168 atoms, 4 k-points, bands at 10 k-points, spin-polarised, cell with vacuum): 8.0 min on 32 vCPUs (AMD EPYC).", "HSE06 single point with band energies (56 atoms, 4 k-points, bands at 1 k-point, spin-polarised): 2.5 min on 32 vCPUs (AMD EPYC).", "HSE06 single point, 4 runs (spin-polarised, cell with vacuum): from 2.5 min (56 atoms, 2 k-points) to 19 min (112 atoms, 2 k-points) on 16 vCPUs (AMD EPYC), summing to 32 min.", "Together these used 43 vCPU-hours.", "These runs were for 4 cuts of its faces together."]}}